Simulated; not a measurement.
{"formula": "Y2ScAl2", "space_group": "P4/mbm", "property": "relaxed structure and formation energy", "method": {"name": "r²SCAN", "program": "dft", "known_error": "On alloys and other crystals with few anions or none in our tests, it missed measured formation enthalpies by 0.05 eV per atom and volumes by 1.5% on average. Its competing phases and elements may have used any of our builds. Put on one zero, their energies agreed within 0.13 meV per atom in nine of ten, but about one magnetic run in fifty ended in another state."}, "notes": ["A learned potential took the relaxation's first steps, and DFT finished it. No distortion of lower symmetry was looked for, except any that an order of spins or orbitals brings, so the crystal may be unstable against one.", "The hull is built from a list of measured and predicted phases of these elements, in the same method. Most of those were relaxed by a learned potential and then loosely by DFT, which in a few left the potential's cell as it was.", "In our tests the cohesive energies of 22 transition metals missed by 0.4 eV per atom on average, and a compound carries its elements' errors in proportion.", "The states at the Fermi level are averaged over about 0.1 eV.", "The formation energy is relative to hcp Y (ferromagnetic in r²SCAN, unlike the real metal; the moments lower that metal by about 40 meV per Y atom), hcp Sc (ferromagnetic in r²SCAN, unlike the real metal; the moments lower that metal by about 40 meV per Sc atom) and fcc Al.", "Our list of phases has no other structure of this formula, so none was compared."], "values": {"formation_energy_eV_per_atom": -0.383, "energy_above_hull_meV_per_atom": 25, "cohesive_energy_eV_per_atom": 4.27, "band_gap_eV": 0.0, "states_at_fermi_level_per_eV_per_atom": 0.8, "unenhanced_sommerfeld_coefficient_mJ_per_K2_per_mol_of_atoms": 1.89, "density_g_per_cm3": 3.64, "volume_Å3_per_atom": 25.27, "magnetic_order": "none", "dimensions_of_bonding": 3, "is_polar": false, "nearest_neighbours_Å": {"Al–Al": 2.64, "Sc–Al": 3.04, "Y–Al": 3.07}, "neighbours": {"Y": "6 Al (2 at 3.07 and 4 at 3.16 Å) and 4 Sc at 3.55 Å", "Sc": "4 Al at 3.04 Å and 8 Y at 3.55 Å [distorted cuboctahedron]", "Al": "1 Al at 2.64 Å, 2 Sc at 3.04 Å and 6 Y (2 at 3.07 and 4 at 3.16 Å)"}, "shortest_distances_of_other_pairs_Å": {"Y–Y": 3.8}, "lowest_mixture_of_other_formulas": [{"formula": "Y3Al2", "space_group": "I4/mcm", "share_of_atoms": 0.571, "formation_energy_eV_per_atom": -0.4, "structure_is_by_analogy": true}, {"formula": "Sc2Al", "space_group": "P6_3/mmc", "share_of_atoms": 0.257, "formation_energy_eV_per_atom": -0.376, "structure_is_from": "the Materials Project"}, {"formula": "Y2ScAl3", "space_group": "P6_3/mmc", "share_of_atoms": 0.171, "formation_energy_eV_per_atom": -0.486, "structure_is_from": "our own calculations"}], "energy_above_that_mixture_meV_per_atom": 25}, "structure": {"cell": {"a": 7.653, "c": 4.314}, "sites": [["Y", "4g", 0.1757, 0.6757, 0], ["Sc", "2b", 0, 0, 0.5], ["Al", "4h", 0.3779, 0.8779, 0.5]], "relaxed_in": "r²SCAN", "before_relaxation": {"source": "a calculated one from the Alexandria database", "space_group": "P4/mbm", "cell": {"a": 7.622, "c": 4.332}, "sites": [["Y", "4g", 0.1755, 0.6755, 0], ["Sc", "2b", 0, 0, 0.5], ["Al", "4h", 0.3772, 0.8772, 0.5]]}}, "notes_on_the_results": {"notes": ["The relaxed crystal is itself among the listed phases, one from Alexandria.", "No lower state came from starting with parallel or opposed spins."]}, "run_times": {"relaxation_and_ground_state": ["The learned potential PET-MAD, first guess at the structure, which DFT may not use (10 atoms): 11 s on 4 vCPUs (AMD EPYC).", "r²SCAN single point, 7 runs (10 atoms): from 9 s to 18 s (both of those: 128 k-points, spin-polarised, light settings) on 4 vCPUs (AMD EPYC), summing to 85 s.", "r²SCAN single point, 3 runs (20 atoms, 64 k-points, spin-polarised, light settings): 8 to 15 s each on 16 vCPUs (AMD EPYC), summing to 35 s.", "r²SCAN relaxation (10 atoms, 160 k-points, 5 steps): 9 s on 16 vCPUs (AMD EPYC).", "r²SCAN single point with band energies (10 atoms, 225 k-points, bands at 109 k-points): 7 s on 16 vCPUs (AMD EPYC).", "Together these used 20 vCPU-minutes."]}}